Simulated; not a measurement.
{"formula": "TiFeRuSi", "space_group": "F-43m", "property": "point defect", "of": {"defect": "Fe vacancy"}, "method": {"name": "HSE06 supercell at one k-point, with the atoms held where r²SCAN left them after a search in PBEsol, and corrected for its size", "program": "VASP 6.6.1, with our DFT code for the band gap and the permittivities, and pydefect 0.10.1 for the correction"}, "notes": ["Charges from +2 to −2 were calculated, in a supercell of 64 atoms whose images lie 10.1 Å apart. There, at one mean-value k-point, away from Γ, VASP relaxed ten defect structures with PBEsol, and then, with r²SCAN, the best at each charge that the defect held. A relaxation stops, often at its first step in the second functional, once it is predicted to gain under 4 meV more in the first or 8 meV in the second, and that gain is counted. One that runs out of steps may have up to 50 meV left. The size correction (after Kumagai and Oba) uses a static permittivity of 52.", "VASP then ran HSE06 on one of the defect's structures and on the perfect cell, with the atoms held. Those are the states that were stable in r²SCAN or might become so, and the hybrid hasn't tested any other charge. The valence-band top is the perfect cell's highest level, moved by r²SCAN's step from its k-point to the true top, and the gap of 1.4 eV is HSE06's by our DFT code.", "HSE06 may make the gap of a non-magnetic compound of Fe far too wide, as it does pyrite's by over 1 eV, so levels may lie nearer one edge or both than is given.", "The remaining notes are on the crystal's structure and ground state.", "r²SCAN puts the magnetic metals Cr, Fe and Co too low in energy beside many of their compounds, so one that has been made can seem unstable, most of all where that element is among its competing phases.", "In an intermetallic compound, boride, carbide or silicide of a transition metal, the gap in r²SCAN can be too wide as well as too narrow."], "caution": "Some of these results are doubtful; see the notes after them.", "structure": {"cell": {"a": 5.821}, "sites": [["Ti", "4a", 0, 0, 0], ["Fe", "4c", 0.25, 0.25, 0.25], ["Ru", "4d", 0.75, 0.75, 0.75], ["Si", "4b", 0.5, 0.5, 0.5]], "relaxed_in": "r²SCAN", "starting_structure": "a calculated one from the Open Quantum Materials Database"}, "values": {"host_band_gap_eV": 1.37, "stable_charges": null, "transition_levels": [{"charges": "0/-1", "above_valence_band_eV": null, "below_conduction_band_eV": null}, {"charges": "-1/-2", "above_valence_band_eV": null, "below_conduction_band_eV": null}]}, "ground_state": {"method": "r²SCAN", "program": "our DFT code", "energy_above_hull_meV_per_atom": 39, "magnetic_order": "none"}, "notes_on_the_results": {"notes": ["As the Fermi level rises through the gap, the defect's charge seems to go from 0 to −1, then −2. (0/−1) isn't settled: at a charge of 0, a further hole may well be held like the one before it, but this method can't show by how much. (−1/−2) isn't settled: at a charge of −1, its hole might trap itself in so polar a crystal, and no distortion that would trap it was calculated. It isn't known whether the defect can turn positive.", "Counting from the valence-band top, the study from r²SCAN's energies, in the same gap, has (0/−1) not settled; (−1/−2) not settled. Not all of that study's levels are settled.", "At a charge of −2, its 4 nearest Ti (at first 2.52 Å away) move about 0.15 Å inwards, its 4 nearest Si (at first 2.52 Å away) move by under 0.05 Å on average, and its 6 nearest Ru (at first 2.91 Å away) move about 0.05 Å outwards."], "on_the_method": {"known_error": "This sort of defect wasn't checked systematically, but donors' levels deeper than 0.1 eV were 0.3 eV from measured ones on average, and anion vacancies' 0.5 eV."}}, "run_times": {"this_property": ["Our DFT code, r²SCAN single point (4 atoms, 6×6×6 k-mesh): 5 s on 4 vCPUs (AMD EPYC).", "Our DFT code, HSE06 single point with band energies (4 atoms, 7×7×7 k-mesh, bands at 2 k-points): 20 s on 16 vCPUs (AMD EPYC).", "Our DFT code, r²SCAN single point with band energies (4 atoms, 7×7×7 k-mesh, bands at 4 k-points): 5 s on 4 vCPUs (AMD EPYC).", "Our DFT code, r²SCAN DFPT Γ-point phonons, permittivity and Born charges with their ground state (4 atoms, 9×9×9 k-mesh, further k-points of its own for the field's response): 31 s on 4 vCPUs (AMD EPYC).", "pydefect, finite-size charge corrections, 11 runs: 1 to 3 s each on 4 vCPUs, summing to 21 s.", "Its runs, timed or not, include those on the perfect crystal, and the semilocal search for the defect's structures."]}}